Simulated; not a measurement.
{"formula": "BaBi2F12", "space_group": "P1", "property": "dielectric response", "method": {"name": "r²SCAN perturbation theory for the field, and r²SCAN+rVV10 finite displacements for the vibrations, at 0 K", "program": "dft", "known_error": "In our tests of r²SCAN on salts of Pb or Bi, without spin–orbit coupling, the static permittivity was typically 17% from the measured one and up to 68% (12 crystals), and no electronic permittivity under 10 was compared with a measurement."}, "notes": ["r²SCAN can greatly overstate the polar distortion of a salt of Pb or Bi, and the frequencies and the static permittivity may then be well off.", "The indices and the reflectance, at normal incidence, hold well below the gap and above the vibrations, and the polarisability is by Clausius and Mossotti's relation. A single permittivity is a mean over directions, and the single index and the reflectance follow from the mean electronic permittivity. The principal indices are listed lowest first, and the birefringence is their spread.", "Tensors have x along a and y in the plane of a and b, and a Born tensor is that of the atom at its site's listed position, with a row for each direction of the field. An element's sites are numbered in the structure's order.", "The listed frequencies are harmonic, at Γ and transverse, with each degenerate set given once. Stability away from Γ wasn't calculated.", "The static permittivity is for a cell that keeps its shape, so it leaves out any part from a piezoelectric strain.", "The remaining notes are on the crystal's structure and ground state.", "The gap of a halide in r²SCAN+rVV10 is typically 25 to 35% too narrow, by our tests."], "caution": "The crystal's structure or ground state is in some doubt; see the notes after the results.", "structure": {"cell": {"a": 5.146, "b": 5.701, "c": 9.095, "alpha": 96.28, "beta": 106.34, "gamma": 111.84}, "sites": [["Ba", "1a", 0, 0, 0], ["Bi", "1a", 0.1067, 0.4626, 0.6428], ["Bi", "1a", 0.4052, 0.6824, 0.2594], ["F", "1a", 0.0565, 0.5324, 0.0448], ["F", "1a", -0.0374, 0.7095, 0.7344], ["F", "1a", 0.1571, 0.3484, 0.299], ["F", "1a", 0.1838, 0.8957, 0.2893], ["F", "1a", 0.3108, 0.242, 0.6054], ["F", "1a", 0.3335, 0.7332, 0.5474], ["F", "1a", 0.4583, 0.6444, 0.8506], ["F", "1a", 0.5497, 0.4571, 0.1471], ["F", "1a", 0.5759, -0.0472, 0.1396], ["F", "1a", 0.7801, 0.8366, 0.4402], ["F", "1a", 0.7436, 0.3163, 0.4512], ["F", "1a", 0.9037, 0.206, 0.7565]], "relaxed_in": "r²SCAN+rVV10", "starting_structure": "a guess, made by putting other elements into another crystal's structure, and relaxing or resizing it with learned potentials"}, "values": {"static_permittivity": 7.17, "electronic_permittivity": 2.42, "ionic_permittivity": 4.74, "refractive_index": 1.56, "principal_refractive_indices": [1.541, 1.559, 1.569], "birefringence": 0.028, "reflectance_below_the_gap": 0.047, "electronic_polarisability_Å3_per_formula_unit": 17.7, "static_permittivity_tensor": [[6.24, 0.02, -1.37], [0.02, 6.84, -0.37], [-1.37, -0.37, 8.42]], "electronic_permittivity_tensor": [[2.38, -0.01, 0.01], [-0.01, 2.43, 0], [0.01, 0, 2.46]], "born_charges_e": [{"site": "Ba", "mean": 2.78, "tensor": [[2.41, -0.05, 0.02], [-0.01, 2.9, 0], [0.12, 0.13, 3.03]]}, {"site": "Bi1", "mean": 4.07, "tensor": [[3.96, 0.11, 0.05], [0.11, 3.95, -0.04], [-0.24, -0.18, 4.31]]}, {"site": "Bi2", "mean": 4.06, "tensor": [[3.91, 0.04, -0.22], [-0.02, 4.07, -0.28], [-0.1, -0.16, 4.19]]}, {"site": "F1", "mean": -0.96, "tensor": [[-0.79, 0.12, -0.22], [0.14, -1.0, -0.04], [-0.23, -0.05, -1.1]]}, {"site": "F2", "mean": -0.99, "tensor": [[-1.08, 0.39, 0.38], [0.33, -0.83, -0.31], [0.34, -0.24, -1.05]]}, {"site": "F3", "mean": -0.87, "tensor": [[-0.64, -0.09, 0.13], [-0.15, -1.14, -0.06], [0.14, 0.04, -0.84]]}, {"site": "F4", "mean": -0.9, "tensor": [[-1.02, 0.25, -0.11], [0.31, -0.85, 0.22], [-0.04, 0.09, -0.83]]}, {"site": "F5", "mean": -0.75, "tensor": [[-0.87, 0.12, 0.01], [0.19, -0.75, -0.02], [0.07, -0.09, -0.63]]}, {"site": "F6", "mean": -0.92, "tensor": [[-0.77, -0.23, 0.3], [-0.27, -0.93, 0.32], [0.33, 0.36, -1.05]]}, {"site": "F7", "mean": -1.05, "tensor": [[-0.96, -0.3, -0.4], [-0.27, -0.78, -0.31], [-0.45, -0.36, -1.4]]}, {"site": "F8", "mean": -0.89, "tensor": [[-0.93, 0.13, 0.16], [0.1, -0.93, -0.25], [0.09, -0.2, -0.81]]}, {"site": "F9", "mean": -1.03, "tensor": [[-1.07, -0.24, 0.16], [-0.22, -1.11, 0.36], [0.17, 0.29, -0.91]]}, {"site": "F10", "mean": -0.72, "tensor": [[-0.71, -0.04, -0.12], [-0.04, -0.62, -0.05], [-0.13, -0.06, -0.83]]}, {"site": "F11", "mean": -0.8, "tensor": [[-0.77, -0.03, -0.24], [-0.04, -0.67, -0.09], [-0.2, -0.08, -0.95]]}, {"site": "F12", "mean": -1.03, "tensor": [[-0.66, -0.18, 0.1], [-0.17, -1.3, 0.56], [0.14, 0.5, -1.13]]}], "infrared_active_frequencies_cm-1": [41, 54, 62, 75, 78, 81, 83, 92, 98, 117, 119, 133, 147, 150, 155, 168, 178, 190, 196, 204, 210, 215, 226, 234, 237, 247, 261, 272, 283, 291, 454, 469, 481, 490, 519, 542, 550, 553, 562, 576, 582, 603], "permittivity_that_each_adds": [0.19, 0.29, 0.1, 0.25, 0.11, 0.28, 0.86, 0.2, 0.43, 0.13, 0.06, 0.08, 0.14, 0.16, 0.02, 0.03, 0.01, 0.23, 0.04, 0.3, 0.18, 0.14, 0.01, 0.01, 0.01, 0.04, 0.0, 0.0, 0.1, 0.01, 0.01, 0.04, 0.03, 0.03, 0.08, 0.02, 0.02, 0.05, 0.02, 0.02, 0.02, 0.01], "other_optical_frequencies_cm-1": [], "highest_polar_longitudinal_frequency_cm-1": 613}, "ground_state": {"method": "r²SCAN+rVV10", "program": "dft", "energy_above_hull_meV_per_atom": 38, "magnetic_order": "none"}, "notes_on_the_results": {"notes": ["Light that passes straight through the layers has indices of 1.542 and 1.560, which differ by 0.018.", "For a field straight across the layers the static permittivity is 8.42. Of the 4.74 that the ions add to the mean permittivity, 0.86 comes from the vibration at 83 cm⁻¹ (kinetic energy 69% F and 27% Ba) and 0.43 from that at 98 cm⁻¹ (55% Ba and 37% F). The lowest vibration that adds 0.1 or more is at 41 cm⁻¹ (53% F and 41% Bi), and adds 0.19. The polar vibrations' mean frequency, weighted by what each adds and taken over inverse squares, is 89 cm⁻¹.", "The lowest optical vibration's kinetic energy is 53% F and 41% Bi, and the highest one's 90% F.", "The remaining notes are on the crystal's structure and ground state.", "The crystal's relaxation moved far from the starting structure.", "The crystal lies 38 meV per atom above another structure of this formula, one built by analogy with a form of AgBi₂F₁₂, in space group P-1."]}, "run_times": {"this_property": ["r²SCAN+rVV10 finite-difference Γ-point phonons with their ground state (15 atoms, 48 k-points): 8.3 min on 16 vCPUs (Intel Xeon).", "r²SCAN DFPT permittivity and Born charges with their ground state (15 atoms, 48 k-points, further k-points of its own for the field's response): 43 s on 16 vCPUs (Intel Xeon).", "Together these used 2.4 vCPU-hours."]}}